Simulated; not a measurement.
{"formula": "K2TlVTe4", "space_group": "I-42m", "property": "spin–orbit splittings at the band edges", "method": {"name": "r²SCAN with spin–orbit coupling", "program": "dft", "known_error": "In our tests on 11 semiconductors with no atom heavier than tellurium, r²SCAN's split-off energies were typically 5% under the measured ones (in Carrier and Wei, arXiv:cond-mat/0403409), while its gaps are usually too narrow, and its spin splittings have had only one test against measurement (Sakano et al., arXiv:1205.3005)."}, "notes": ["The bands, and so the gap, were made self-consistent with spin–orbit coupling, with no atom moved.", "Coordinates of k are in the reciprocal axes of the conventional cell.", "The remaining notes are on the crystal's structure and ground state.", "Without spin–orbit coupling, a narrow gap in r²SCAN+rVV10 of a compound of Sb, Te, Hg or Tl can be too wide as well as too narrow.", "With spin–orbit coupling a gap in r²SCAN+rVV10 is usually too narrow, so it needn't be nearer the real one than the gap without."], "caution": "Some of these results are doubtful; see the notes after them.", "structure": {"cell": {"a": 8.345, "c": 8.116}, "sites": [["K", "4c", 0, 0.5, 0], ["Tl", "2a", 0, 0, 0], ["V", "2b", 0, 0, 0.5], ["Te", "8i", 0.1679, 0.1679, 0.3104]], "relaxed_in": "r²SCAN+rVV10", "starting_structure": "a calculated one from the Alexandria database"}, "values": {"r²SCAN_gap_without_the_coupling_eV": 0.89, "r²SCAN_gap_with_the_coupling_eV": 0.78, "valence_top_at": "zone-boundary point k = (1, 0, 0)", "conduction_bottom_at": "zone-boundary point k = (1, 0, 0)", "valence_split_off_energy_eV": 0.38, "valence_spin_splitting_meV": 0, "valence_spin_splitting_coefficient_α_eV_Å": 0.11, "conduction_spin_splitting_meV": 0, "conduction_spin_splitting_coefficient_α_eV_Å": "under 0.05"}, "ground_state": {"method": "r²SCAN+rVV10", "program": "dft", "energy_above_hull_meV_per_atom": 47, "magnetic_order": "none"}, "notes_on_the_results": {"notes": ["r²SCAN's gap with the coupling, 0.78 eV, is well under HSE06's with spin–orbit coupling, 1.38, which can make the spin splittings many times too large.", "Without the coupling, the valence edge at the zone-boundary point k = (1, 0, 0) has three levels within 80 meV. With it, the second pair of levels there lies 64 meV lower than the first, and the third 414 meV lower. That fits one threefold level which the crystal field has split, with a split-off energy of 377 meV, though the levels' orbitals weren't examined.", "Without the coupling, the conduction edge isn't a threefold level that lies clear of the other bands, so it gets no split-off energy.", "Spins at the valence edge: the band's two branches lie within 1 meV of each other. Near the zone-boundary point k = (1, 0, 0) they part by 2αk, with a linear coefficient α of 0.11 eV Å across [0 0 1] and next to nothing along it. The spins turn the opposite way to k as k goes round the point, in Dresselhaus's pattern. Their component along any one axis makes up at most 50% of their squared length, with each direction of k weighted by its splitting squared. Rashba's pattern makes up 0% of the spins' squared length, with the same weights.", "Spins at the conduction edge: the band's two branches lie within 1 meV of each other. Near the zone-boundary point k = (1, 0, 0) they have no splitting that is linear in k, or one with a coefficient under 0.05 eV Å. The fit gives about 0.037, which is too small to be resolved here."]}, "run_times": {"this_property": ["r²SCAN single point, 2 runs (8 atoms): 7 s (32 k-points) and 26 s (192 k-points) on 4 vCPUs (Intel Xeon).", "r²SCAN single point with band energies, 2 runs (8 atoms, 5×5×5 k-mesh): 18 s (bands at 3 k-points) and 34 s (bands at 59 k-points) on 4 vCPUs (Intel Xeon).", "r²SCAN+SOC single point with band energies (8 atoms, 4×4×4 k-mesh, with a search for the band edges over many further k-points): 29 s on 16 vCPUs (Intel Xeon).", "Together these used 13 vCPU-minutes."]}}